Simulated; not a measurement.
{"formula": "Ag5OF5", "space_group": "C2/m", "property": "orbital make-up of the electronic states", "method": {"name": "r²SCAN, with Löwdin's projections of the states", "program": "our DFT code", "known_error": "In our tests on 61 crystals, our DFT code and VASP agreed within 0.05 eV on a centre and 1 point on a share nine times in ten, but another choice of orbitals often changes a share by 10 to 60% of itself, and typically moves a centre by 0.1 eV, or by 0.3 for an early metal's d and 0.7 for a metal's p."}, "notes": ["Our DFT code projects the states on free atoms' orbitals, made orthogonal by Löwdin's method, and our own script averages over energy, so counts and shares are approximate.", "A shell's centre is the mean energy of the middle 80% of its filled states, over all its element's atoms, and its marks are the means around their 10% and 90% points. Its count includes its share of the bonds, so a formally empty shell has one too.", "What a shell has below the lowest energy that is counted, as in the 2s bands of N, O and F, is left out, so its count can be short.", "Energies are from the Fermi level, and states are counted down to −12 eV. A shell may have gaps between its marks, so its centre is a mean and needn't be a level. Weight in a distant band can pull a mark far out, and the centre too.", "Densities of states are of both spins, and are converged to about 5%, except beside narrow peaks and in dips. Those at the Fermi level are averaged over about 0.1 eV, so beside a steep edge they take in its tail.", "The rest of the states lies in shells that aren't named, such as most elements' outer s, or in no orbital, as between the atoms. Most metals' empty p shells aren't projected on, so their neighbours' counts and shares take in part of that weight.", "The remaining notes are on the crystal's structure and ground state.", "Without a U, r²SCAN can turn an insulating oxide or halide with moments into a metal.", "r²SCAN can give a metal moments that are too large, or that the real one lacks, and can choose the wrong order."], "caution": "The crystal's structure or ground state is in some doubt; see the notes after the results.", "values": {"filled_shells": {"Ag 4d": {"electrons_per_atom": 9.7, "centre_eV": -2.32, "lower_mark_eV": -4.8, "upper_mark_eV": -1.1}, "O 2p": {"electrons_per_atom": 4.9, "centre_eV": -3.93, "lower_mark_eV": -5.9, "upper_mark_eV": -0.6}, "F 2p": {"electrons_per_atom": 5.7, "centre_eV": -4.22, "lower_mark_eV": -5.5, "upper_mark_eV": -1.5}}, "states_at_the_fermi_level_per_eV_per_atom": 0.3, "mean_states_per_eV_per_atom_in_ranges_from_the_fermi_level": {"−1.5 to 0 eV": 0.78, "−0.3 to 0 eV": 0.27, "0 to 0.3 eV": 0.37, "0 to 1.5 eV": 0.13}, "shares_at_the_fermi_level_percent": {"Ag 4d": 55, "O 2p": 24, "F 2p": 15, "the rest": 6}, "states_at_the_fermi_level_per_eV_per_atom_of_its_element": {"Ag 4d": 0.36, "O 2p": 0.79, "F 2p": 0.1}}, "structure": {"cell": {"a": 10.681, "b": 4.904, "c": 6.642, "beta": 108.25}, "sites": [["Ag", "2a", 0, 0, 0], ["Ag", "4i", 0.3426, 0, 0.6828], ["Ag", "4i", 0.3533, 0, 0.1691], ["O", "2b", 0, 0.5, 0], ["F", "2d", 0, 0.5, 0.5], ["F", "4i", 0.1771, 0, 0.8549], ["F", "4i", 0.2018, 0, 0.3431]], "relaxed_in": "r²SCAN", "starting_structure": "a calculated one from the Alexandria database"}, "ground_state": {"method": "r²SCAN", "program": "our DFT code", "energy_above_hull_meV_per_atom": 63, "magnetic_order": "antiferromagnetic", "kind_of_order_is_decided_in_this_method": false}, "notes_on_the_results": {"notes": ["Within 1.5 eV of the Fermi level the density of states, per eV and atom and averaged over about 0.1 eV, is highest (1.30) at the lower end of that range. Unaveraged, it is under 0.002, as in a gap or a very light band, from about +0.52 to +0.77 eV.", "The remaining notes are on the crystal's structure and ground state.", "The magnetic order is undecided, since the lowest states are too close to rank with confidence."]}, "run_times": {"this_property": ["Our DFT code, r²SCAN single point with density of states (22 atoms, 8×8×8 k-mesh, 15×15×15 k-mesh for the density of states, spin-polarised): 7.6 min on 16 vCPUs (AMD EPYC)."]}}